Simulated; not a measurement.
{"about": "The threshold displacement energy is the least kinetic energy that one atom of a crystal has to be given for a defect to be left behind. It decides which ions and electrons damage the crystal in plasma etching, ion implantation and electron microscopy, and it depends strongly on the direction of the kick.", "case": "In, bonded to 4 P, in InP (zinc blende structure), kicked in one direction (about 3° off [−1 −1 −1], 68° from pointing at a bonded neighbour)", "series": ["Displacing In, bonded to 4 P, in InP (zinc blende structure), as the kick's direction (indexed in cubic axes) changes", "Displacing an atom A, bonded to 4 X, in crystals AX of the zinc blende structure, with the kick's direction fixed (about 3° off [−1 −1 −1], 68° from pointing at a bonded neighbour), as the crystal changes"], "method": "Born–Oppenheimer molecular dynamics in r²SCAN, in VASP (plane waves to 300 eV, the PAW files In_d_GW, P, one mean-value k-point, no spin, and Gaussian smearing of 0.1 eV), in a cell of 144 atoms at the lattice constants of r²SCAN. One atom of the relaxed crystal is given the kick, and our own velocity Verlet integrator moves the atoms on VASP's forces. Friction on the half of the atoms that lie farthest from the kick stands in for the rest of the crystal. A trajectory ends once every atom is back on a site of its own element, though not necessarily its first one, or once the damage has stopped changing. What is left is then relaxed, and counts as damage if an atom is still out of place and the cell lies over 0.5 eV above the perfect one. The kick is raised in strides of 20%, or more while no atom gets far, and the first stride that leaves damage is halved. Where an atom first went over 1.8 bonds and came back, at under two thirds of the threshold, the kicks 9.5% on either side are tried too.", "limits": "The nuclei are classical and start at rest, with no thermal or zero-point motion, which would blur the threshold. The electrons stay in their lowest state without spin, so excited states and doping play no part. The cell as a whole is neutral, though a vacancy and an interstitial in it can take opposite charges. Damage counts as lasting if it's still there at the end, however small the barrier to its healing, so much of it may not survive at room temperature. A stronger kick doesn't always leave more damage, and a narrow window of damage can be missed between the kicks that were tried, or below them.", "tests_of_the_method": "The cell's size, the friction and the rules for ending a trajectory were tested without DFT, on 180 thresholds in eight classical models of Si, diamond, SiC, GaN, CdTe, quartz and MgO, against longer runs in cells of about 4,000 atoms with no friction, and with the damage relaxed in both. Of the thresholds for any damage, 60% were the same and 86% within 20%, but 8% differed by over a factor of 1.5, and those for a vacancy and an interstitial did about as well. In the same models a search in steps of 9.5% found a lower window of damage in a tenth of the cases, a median 30% lower. The PAW files' errors at short range are from two free atoms' energy in r²SCAN, in VASP at 400 eV, less that with all electrons, in PySCF. Of 24 relaxed vacancy–interstitial pairs that were drawn at random (in Al2O3, AlN, GaAs, Ge, MgO, Si3N4, SiC, SiGe, SiO2), and run for 0.5 ps at about 250 K, 24 lasted. ", "lab_check": "In tetrahedral semiconductors this method passed its check against measurements. It sets r²SCAN's least threshold for a vacancy and an interstitial, over 10 to 16 directions, against one study's least threshold for each atom, as measured by irradiation with electrons: Si in Si, 10.4 against 12.9 eV (−19%, Loferski and Rappaport, Phys. Rev. 111, 432 (1958)); Ge in Ge, 9.52 against 14.5 eV (−34%, Loferski and Rappaport, Phys. Rev. 111, 432 (1958)); C in diamond, 31.1 against 35 eV (−11%, Phys. Rev. B 14, 3690 (1976)); C in SiC (3C), 18 against 21 eV (−14%, Limoge, C. R. Physique 9, 370 (2008)); As in GaAs, 10.4 against 10 eV (+4%, Barry et al., IEEE Trans. Nucl. Sci. 37, 1726 (1990)); P in InP, 10.4 against 8 eV (+30%, Massarani and Bourgoin, Phys. Rev. B 34, 2470 (1986)); Ga in GaN, 23.7 against 19 eV (+25%, IEEE Trans. Nucl. Sci. (2002)). The median error is 19%, against a pass mark of 25%. Of the 13 pairs whose measured values differ by a factor of 1.5 or more, 11 are in the right order, against a mark of 80%, and the error in their log ratios is 32% of those ratios' size, against a mark of 50%. Our rule for an empty site was changed after InP's first results had been seen. That is 7 of the 14 atoms that were planned, and the rest were left out for their cost and their little use in chips. Indium in InP wasn't among them, as its two measurements disagree (3 to 4 eV, and 6.7), but our 10.4 eV is at least 55% over both, and with 6.7 the pairs' order would just miss its mark. Our damage may be among any element and has to last only a picosecond or less, whereas a measurement is put down to one element, and sees only defects that last far longer.", "crystal_in_r²SCAN": {"name": "InP (zinc blende structure)", "axes_in_which_directions_are_indexed_Å": {"a": [5.902, 0.0, 0.0], "b": [0.0, 5.902, 0.0], "c": [0.0, 0.0, 5.902]}, "volume_per_atom_Å³": 25.7, "masses_Da": {"In": 114.82, "P": 30.97}, "shortest_distance_between_the_supercell's_images_Å": 17.2, "the_struck_atom's_bonds_Å": {"P": [2.56, 2.56, 2.56, 2.56]}, "the_struck_atom's_Bader_charge": 0.93, "mean_Bader_charges": {"In": 0.93, "P": -0.93}}, "direction": {"name": "about 3° off [−1 −1 −1], 68° from pointing at a bonded neighbour", "unit_vector": [-0.579, -0.539, -0.612], "atoms_near_its_line": [{"element": "P", "ahead_Å": 0.74, "aside_Å": 2.44}, {"element": "P", "ahead_Å": 0.84, "aside_Å": 2.41}, {"element": "P", "ahead_Å": 0.96, "aside_Å": 2.37}, {"element": "In", "ahead_Å": 3.4, "aside_Å": 2.43}, {"element": "In", "ahead_Å": 3.52, "aside_Å": 2.25}, {"element": "P", "ahead_Å": 4.26, "aside_Å": 2.41}, {"element": "P", "ahead_Å": 4.36, "aside_Å": 2.22}]}, "threshold_displacement_energy_in_r²SCAN": {"for_any_lasting_damage": {"eV": 10.4, "between_eV": [9.95, 10.9]}, "for_a_vacancy_and_an_interstitial": {"eV": 10.4, "between_eV": [9.95, 10.9]}, "about": "Each is the middle of the two kicks that it lies between. The second needs an empty site: one that is left over when as many sites as possible are each given an atom of their own, within 0.8 of their shortest bond, or 0.65 for an atom of another element that has a nearer site. The second is usually sought up to three times the first, or 153 eV. The first also counts switched bonds and swapped atoms, if they cost over 0.5 eV. Either counts damage among any of the crystal's elements, and not only the struck one."}, "kicks_tried_in_r²SCAN": [{"kick_eV": 6.91, "outcome": "no damage: the crystal healed", "farthest_move_of_the_struck_atom_Å": 2.74, "most_kinetic_energy_of_another_atom_eV": 1.3, "fs": 454, "steps": 94, "drift_in_energy_as_percent_of_the_kick": 4.0}, {"kick_eV": 8.29, "outcome": "no damage: the crystal healed", "farthest_move_of_the_struck_atom_Å": 3.14, "most_kinetic_energy_of_another_atom_eV": 1.7, "fs": 477, "steps": 102, "drift_in_energy_as_percent_of_the_kick": 3.7}, {"kick_eV": 9.95, "outcome": "no damage: the crystal healed", "farthest_move_of_the_struck_atom_Å": 3.9, "most_kinetic_energy_of_another_atom_eV": 0.7, "fs": 690, "steps": 142, "drift_in_energy_as_percent_of_the_kick": 5.4}, {"kick_eV": 10.9, "outcome": "damage (empty sites: 1 In; atoms between sites or sharing one: 1 In)", "farthest_move_of_the_struck_atom_Å": 5.36, "most_kinetic_energy_of_another_atom_eV": 0.6, "stored_energy_eV": 5.48, "fs": 815, "steps": 167, "drift_in_energy_as_percent_of_the_kick": -4.0}, {"kick_eV": 11.9, "outcome": "damage (empty sites: 1 In; atoms between sites or sharing one: 1 In)", "farthest_move_of_the_struck_atom_Å": 5.37, "most_kinetic_energy_of_another_atom_eV": 0.7, "stored_energy_eV": 5.48, "fs": 766, "steps": 159, "drift_in_energy_as_percent_of_the_kick": -0.8}], "course_of_the_weakest_damaging_kick_in_r²SCAN": {"kick_eV": 10.9, "columns": ["fs", "the struck atom's distance from its site, Å", "its kinetic energy, eV", "the cell's potential energy, eV"], "rows": [[7.84, 0.33, 10.54, 0.34], [10.51, 0.45, 10.34, 0.54], [15.94, 0.67, 9.89, 0.97], [24.31, 1.0, 9.19, 1.61], [33.02, 1.34, 8.41, 2.32], [51.96, 2.01, 6.3, 4.2], [75.08, 2.67, 3.49, 5.95], [110.77, 3.35, 1.37, 6.75], [168.17, 3.99, 0.46, 7.69], [251.65, 4.43, 0.04, 9.15], [371.65, 4.49, 0.04, 7.18], [559.49, 5.27, 0.11, 7.16]], "highest_potential_energy": {"eV": 9.17, "as_percent_of_the_kick": 84, "fs": 246.4, "the_struck_atom's_distance_from_its_site_Å": 4.41}, "most_kinetic_energy_of_another_atom": {"element": "In", "eV": 0.61, "fs": 100.3}, "closest_approaches_Å": {"In–In": 2.62, "In–P": 2.33, "P–P": 3.33}, "error_of_the_PAW_files_for_two_free_atoms_that_close_as_percent_of_the_kick": "No two atoms came within the range that was tested."}, "what_it_leaves_in_r²SCAN": {"kick_eV": 10.9, "the_struck_atom_ends": "between sites, 5.0 Å from its start", "empty_sites": [{"element": "In", "from_the_struck_atom's_site_Å": 0.0}], "atoms_out_of_place": 1, "those_atoms": [{"atom": "the struck In (number 0)", "moved_Å": 4.98, "nearest_site": "P", "from_that_site_Å": 2.51, "from_the_nearest_empty_site_or_its_periodic_image_Å": 4.98, "neighbours_Å": [["P", 2.54], ["P", 2.55], ["P", 2.55], ["P", 2.62], ["In", 3.2], ["In", 3.2], ["In", 3.21], ["In", 3.21]]}], "atoms_that_took_a_like_atom's_site": 0, "stored_energy_eV": 5.48, "stored_as_percent_of_the_kick": 50}, "energies_by_method": {"about": "Single points in VASP, without spin, on the r²SCAN structures from the kick of 10.9 eV, each less the perfect cell's energy in the same method. They show how far the methods agree on the energies behind the threshold, and aren't thresholds themselves.", "potential_energy_of_its_highest_frame": {"r²SCAN": {"eV": 9.17}, "PBEsol": {"eV": 8.21, "percent_over_r²SCAN": -10.5}, "RPBE": {"eV": 8.12, "percent_over_r²SCAN": -11.4}, "HSE06": {"eV": 9.4, "percent_over_r²SCAN": 2.5}, "with_other_settings": {"r²SCAN on four k-points": {"eV": 9.17, "percent_over_r²SCAN": 0.1}}, "the_methods_agree_on_its_sign": true}, "energy_stored_in_the_relaxed_damage": {"r²SCAN": {"eV": 5.48}, "PBEsol": {"eV": 4.84, "percent_over_r²SCAN": -11.7}, "RPBE": {"eV": 4.85, "percent_over_r²SCAN": -11.5}, "HSE06": {"eV": 5.64, "percent_over_r²SCAN": 2.9}, "with_other_settings": {"r²SCAN on four k-points": {"eV": 5.49, "percent_over_r²SCAN": 0.2}}, "the_methods_agree_on_its_sign": true}, "spin": "In r²SCAN, a start from parallel moments on the atoms around the damage finds no lower state with spin."}, "projectiles_from_r²SCAN's_threshold_for_any_damage": {"about": "The least energy with which each could hand a free atom of this element 10.4 eV, in one head-on collision. These aren't a real ion's thresholds: it loses energy on its way in and pushes on several atoms at once, but in a compound can hand on more by way of another element's atom.", "ions_eV": {"H": 301.0, "He": 79.9, "B": 33.1, "F": 21.3, "Ar": 13.6, "As": 10.9, "Xe": 10.4}, "electron_keV": 393.0}, "doubts": ["Some of these results are doubtful; see the notes after them."], "structures": {"about": "Lengths are in Å, positions are Cartesian, and atoms are counted from 0.", "primitive_cell": {"symbols": ["In", "P"], "cell": [[0.0, 2.951, 2.951], [2.951, 0.0, 2.951], [2.951, 2.951, 0.0]], "positions": [[5.9021, 2.951, 2.951], [1.4755, 1.4755, 1.4755]]}, "struck_atom_of_the_primitive_cell": 0, "supercell_in_primitive_vectors": [[-5, 2, 2], [-2, 5, -1], [2, 1, -5]], "struck_atom_of_the_supercell": {"number": 0, "starts_at": [20.657, -8.853, 0.0]}, "supercell_after_the_kick_of_10.9_eV": {"symbols": ["In", "P", "In", "P", "In", "P", "In", "P", "In", "P", "In", "P", "In", "P", "In", "P", "In", "P", "In", "P", "In", "P", "In", "P", "In", "P", "In", "P", "In", "P", "In", "P", "In", "P", "In", "P", "In", "P", "In", "P", "In", "P", "In", "P", "In", "P", "In", "P", "In", "P", "In", "P", "In", "P", "In", "P", "In", "P", "In", "P", "In", "P", "In", "P", "In", "P", "In", "P", "In", "P", "In", "P", "In", "P", "In", "P", "In", "P", "In", "P", "In", "P", "In", "P", "In", "P", "In", "P", "In", "P", "In", "P", "In", "P", "In", "P", "In", "P", "In", "P", "In", "P", "In", "P", "In", "P", "In", "P", "In", "P", "In", "P", "In", "P", "In", "P", "In", "P", "In", "P", "In", "P", "In", "P", "In", "P", "In", "P", "In", "P", "In", "P", "In", "P", "In", "P", "In", "P", "In", "P", "In", "P", "In", "P"], "cell": [[11.8041, -8.8531, -8.8531], [11.8041, -8.8531, 8.8531], [-11.8041, -8.8531, 8.8531]], "positions": [[17.78, -11.73, -2.88], [16.23, -10.3, -1.46], [20.58, -11.69, 2.89], [16.2, -13.31, 1.52], [20.65, -14.73, 5.89], [16.23, -16.23, 4.44], [23.58, -11.78, 5.88], [19.2, -13.25, 4.41], [20.65, -17.7, 8.85], [16.23, -19.17, 7.39], [14.75, -5.85, -2.95], [10.33, -7.36, -4.43], [14.71, -8.74, 0.11], [10.32, -10.33, -1.48], [17.82, -5.96, -0.08], [13.29, -7.37, -1.49], [14.75, -11.8, 3.01], [10.33, -13.28, 1.5], [17.82, -8.93, 2.89], [13.29, -10.34, 1.49], [14.73, -14.78, 5.93], [10.35, -16.22, 4.5], [17.71, -11.8, 5.89], [13.27, -13.28, 4.45], [20.66, -8.84, 5.87], [16.26, -10.31, 4.42], [14.73, -17.7, 8.86], [10.16, -18.97, 7.59], [17.7, -14.76, 8.83], [13.26, -16.22, 7.4], [20.67, -11.79, 8.83], [16.23, -13.28, 7.37], [14.73, -20.63, 11.78], [10.35, -22.06, 10.34], [11.81, -5.89, 0.01], [7.38, -7.38, -1.48], [8.85, -11.81, 2.97], [4.42, -13.26, 1.47], [11.81, -8.85, 2.97], [7.38, -10.34, 1.47], [14.8, -5.91, 2.95], [10.34, -7.38, 1.47], [8.78, -14.82, 6.02], [4.39, -16.18, 4.39], [11.78, -11.83, 5.93], [7.4, -13.29, 4.46], [14.78, -8.86, 5.9], [10.34, -10.34, 4.43], [17.73, -5.92, 5.88], [13.31, -7.38, 4.42], [11.71, -14.85, 8.95], [7.58, -16.41, 7.59], [14.73, -11.82, 8.83], [10.33, -13.3, 7.4], [17.72, -8.83, 8.83], [13.27, -10.32, 7.37], [11.71, -17.62, 11.71], [7.58, -18.97, 10.15], [14.68, -14.81, 11.75], [10.16, -16.41, 10.16], [5.9, -8.88, 2.94], [1.45, -10.31, 1.48], [8.87, -5.91, 2.94], [4.44, -7.37, 1.48], [11.86, -2.95, 2.95], [7.41, -4.45, 1.44], [5.9, -11.81, 5.9], [1.47, -13.26, 4.42], [8.87, -8.88, 5.92], [4.42, -10.34, 4.43], [11.86, -5.9, 5.91], [7.41, -7.42, 4.4], [8.85, -11.83, 8.86], [4.46, -13.29, 7.39], [11.81, -8.86, 8.86], [7.38, -10.34, 7.38], [14.75, -5.88, 8.85], [10.34, -7.37, 7.37], [8.94, -14.85, 11.71], [4.5, -16.22, 10.34], [11.77, -11.82, 11.8], [7.39, -13.31, 10.34], [14.74, -8.83, 11.79], [10.32, -10.32, 10.32], [11.77, -14.76, 14.74], [7.39, -16.23, 13.25], [5.93, -2.91, 2.78], [1.46, -4.42, 1.47], [8.97, 0.11, 2.9], [4.39, -1.44, 1.43], [2.93, -8.88, 5.89], [-1.47, -10.31, 4.4], [5.94, -6.08, 5.94], [1.46, -7.38, 4.43], [9.19, -2.87, 5.97], [4.46, -4.39, 4.47], [2.98, -11.81, 8.85], [-1.46, -13.28, 7.37], [5.91, -8.88, 8.87], [1.47, -10.34, 7.38], [8.97, -5.95, 8.97], [4.39, -7.42, 7.41], [11.75, -2.84, 8.77], [7.4, -4.43, 7.4], [5.93, -11.83, 11.79], [1.51, -13.29, 10.33], [8.86, -8.85, 11.82], [4.43, -10.34, 10.35], [11.79, -5.87, 11.8], [7.37, -7.37, 10.34], [8.85, -11.82, 14.74], [4.44, -13.28, 13.29], [11.78, -8.83, 14.77], [7.38, -10.33, 13.28], [8.86, -14.74, 17.71], [4.43, -16.21, 16.23], [5.91, 3.0, 2.95], [1.47, 1.5, 1.47], [2.77, -2.91, 5.94], [-1.5, -4.44, 4.41], [5.98, 0.33, 5.97], [1.43, -1.44, 4.4], [0.01, -8.85, 8.85], [-4.42, -10.32, 7.37], [2.94, -5.92, 8.87], [-1.48, -7.38, 7.38], [5.97, -2.88, 9.19], [1.43, -4.45, 7.41], [2.95, -8.86, 11.83], [-1.46, -10.35, 10.34], [5.91, -5.9, 11.85], [1.47, -7.39, 10.35], [2.95, -11.81, 14.76], [-1.42, -13.31, 13.25], [5.9, -8.86, 14.76], [1.47, -10.31, 13.31], [5.9, -11.8, 17.69], [1.47, -13.25, 16.25], [-0.02, -2.94, 8.88], [-4.43, -4.43, 7.38], [-0.01, -5.91, 11.84], [-4.43, -7.37, 10.34], [-0.05, -8.93, 14.87], [-4.4, -10.3, 13.28]]}}, "notes_on_the_results": {"doubts": ["At 9.95 eV the total energy drifted by +0.5 eV, or 5% of the kick.", "At 10.9 eV the total energy drifted by -0.4 eV, or 4% of the kick."]}, "run_times": ["r²SCAN relaxation of the crystal's own cell in VASP (2 atoms): 157 s on 16 vCPUs (AMD EPYC).", "r²SCAN relaxation in VASP (144 atoms): 1,391 s on 32 vCPUs (AMD EPYC).", "a leg of a r²SCAN trajectory in VASP, 14 runs (144 atoms): 3,756 to 7,410 s each on 32 vCPUs (AMD EPYC, Intel Xeon).", "r²SCAN relaxation after a trajectory, in VASP, 2 runs (144 atoms): 1,935 to 2,697 s each on 32 vCPUs (AMD EPYC, Intel Xeon).", "single points in VASP (r²SCAN, PBEsol, RPBE), 3 runs (144 atoms): 651 to 1,194 s each on 32 vCPUs (AMD EPYC, Intel Xeon).", "single point in VASP (r²SCAN), 4 runs (144 atoms): 630 to 2,264 s each on 32 vCPUs (AMD EPYC).", "single points in VASP (r²SCAN, HSE06), 3 runs (144 atoms): 11,129 to 13,582 s each on 32 vCPUs (AMD EPYC, Intel Xeon).", "r²SCAN single point in VASP, with Bader's charges by critic2 (144 atoms): 715 s on 32 vCPUs (AMD EPYC)."]}